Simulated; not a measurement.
{"formula": "NbOCl3", "space_group": "P4_2/mnm", "property": "large polarons", "method": {"name": "r²SCAN+rVV10, by Fröhlich's model and Feynman's solution of it, from the band masses, the Born charges and the vibrations at Γ, with the response to a field in r²SCAN", "program": "dft", "known_error": "In our tests on six simple semiconductors and halides, the electrons' coupling lay within 20% of the value that follows from measurements in five (listed by Devreese, arXiv:cond-mat/0004497) and was half of it in CuCl (whose measured phonon we took from memory), and holes, edges of d or f bands and compounds of Pb, Bi or Po weren't tested."}, "notes": ["The remaining notes are on the crystal's structure and ground state.", "A measured crystal that otherwise matches it is reported with a distortion to a lower symmetry, which the calculated one lacks.", "The gap of a halide in r²SCAN+rVV10 is typically 25 to 35% too narrow, by our tests."], "caution": "Some of these results are doubtful; see the notes after them.", "structure": {"cell": {"a": 10.909, "c": 3.789}, "sites": [["Nb", "4f", 0.1273, 0.1273, 0], ["O", "4g", 0.3879, 0.6121, 0], ["Cl", "4g", 0.1069, 0.8931, 0], ["Cl", "8i", 0.108, 0.3352, 0]], "relaxed_in": "r²SCAN+rVV10", "starting_structure": "a calculated one from the Materials Project"}, "values": {"electron_frohlich_coupling": null, "electron_polaron_binding_meV": null, "electron_polaron_mass_m_e": null, "hole_frohlich_coupling": null, "hole_polaron_binding_meV": null, "hole_polaron_mass_m_e": null, "mean_longitudinal_polar_phonon_meV": null}, "ground_state": {"method": "r²SCAN+rVV10", "program": "dft", "energy_above_hull_meV_per_atom": 5, "magnetic_order": "none"}, "notes_on_the_results": {"notes": ["A vibration at Γ is imaginary, at 135i cm⁻¹, so the crystal would distort. That vibration's kinetic energy is 56% Nb and 35% Cl. The model can't be solved with that vibration. ε∞, which doesn't depend on the vibrations, is 4.24.", "The remaining notes are on the crystal's structure and ground state.", "The crystal lies 5 meV per atom above another structure of this formula, a measured one (COD 1535257) in space group P-42_1m."]}, "run_times": {"this_property": ["r²SCAN+rVV10 finite-difference Γ-point phonons with their ground state (20 atoms, 32 k-points): 93 s on 16 vCPUs (Intel Xeon).", "r²SCAN DFPT permittivity and Born charges with their ground state (20 atoms, 32 k-points, further k-points of its own for the field's response): 16 s on 16 vCPUs (AMD EPYC).", "r²SCAN+rVV10 single point with band energies, 2 runs (20 atoms, 24 k-points): 7 s (bands at 50 k-points) and 13 s (bands at 49 k-points) on 16 vCPUs.", "r²SCAN+rVV10 single point with band energies, 3 runs (20 atoms, 24 k-points): from 16 s to 20 s (both of those: bands at 3 k-points) on 4 vCPUs (Intel Xeon), summing to 53 s.", "Together these used 38 vCPU-minutes."]}}